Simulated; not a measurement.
{"material": "amorphous Ge₁₇In₁₂Ag₅Te₆₆", "nominal_atomic_percent": {"Ag": 5.0, "Ge": 17.0, "In": 12.0, "Te": 66.0}, "how_its_cells_were_made": "The learned potential PET-MAD-S 1.6 cooled 6 melts of about 100 atoms (starting temperature 900 to 1000 K) at 6.7 to 8.1 K/ps, under 1 GPa and with its pressure corrected to DFT's, to 45% of their starting temperature, and then to 300 K in a few ps. VASP, in r²SCAN+rVV10 without spin, then relaxed each glass's atoms and volume at 0 K. The melts were cooled under a load, which was chosen to bring six trial glasses near their measured densities. So fast a quench leaves more disorder than a real glass has, and the composition may really crystallise or unmix.", "cell": "Number 3 of 6. One cell's values scatter about the glass's.", "atoms_in_the_cell": {"Ag": 5, "Ge": 17, "In": 11, "Te": 65}, "structure": {"method": "A learned potential's quench, last relaxed in r²SCAN+rVV10 by our DFT code.", "cubic_cell_side_angstrom": 14.716, "positions_angstrom": {"Ag": [[4.0, 13.03, 1.12], [13.8, 1.03, 8.43], [9.49, 10.23, 1.14], [13.81, 6.05, 2.67], [11.51, 6.41, 4.3]], "Ge": [[12.14, 12.3, 10.58], [6.4, 7.49, 5.94], [0.52, 2.3, 13.94], [8.68, 4.2, 3.2], [12.19, 3.76, 10.39], [2.05, 5.21, 11.0], [10.48, 13.31, 7.44], [3.96, 10.01, 4.72], [1.2, 2.22, 7.48], [5.16, 8.63, 11.19], [3.69, 2.14, 12.52], [5.67, 1.7, 6.14], [14.36, 13.68, 1.02], [11.63, 2.37, 4.77], [8.15, 12.19, 11.5], [4.35, 2.97, 9.22], [9.32, 9.69, 5.59]], "In": [[13.83, 6.72, 13.2], [2.57, 14.26, 4.94], [10.66, 7.31, 8.13], [2.25, 6.43, 4.42], [3.56, 3.92, 1.66], [6.69, 12.89, 5.73], [9.4, 3.52, 7.81], [0.24, 9.29, 1.81], [8.99, 0.45, 2.14], [2.61, 13.33, 12.17], [9.92, 3.27, 14.28]], "Te": [[6.77, 14.63, 7.98], [8.05, 12.52, 1.88], [9.47, 12.49, 5.11], [6.12, 5.15, 4.33], [1.39, 13.25, 9.58], [3.71, 11.57, 8.32], [13.05, 13.52, 6.84], [3.26, 1.42, 0.33], [0.62, 10.58, 14.08], [6.52, 13.4, 14.38], [12.28, 3.2, 7.16], [9.31, 10.23, 13.04], [3.43, 0.67, 7.55], [11.83, 11.39, 13.03], [14.44, 11.09, 9.99], [3.35, 3.72, 4.52], [8.81, 8.27, 10.06], [12.14, 0.26, 10.58], [9.86, 6.15, 14.23], [9.49, 0.53, 9.03], [6.95, 9.23, 3.85], [12.74, 7.79, 0.8], [6.03, 10.5, 6.99], [4.62, 4.49, 11.65], [12.28, 12.16, 1.61], [9.02, 1.83, 4.77], [2.62, 8.08, 10.88], [5.64, 11.19, 10.84], [10.94, 9.12, 3.46], [13.68, 1.45, 1.66], [8.56, 7.67, 2.07], [14.27, 6.12, 5.42], [11.66, 4.0, 2.7], [12.83, 0.04, 4.31], [1.97, 11.6, 6.05], [9.4, 6.0, 6.04], [1.61, 12.91, 2.49], [13.54, 10.79, 3.78], [5.11, 14.04, 3.66], [12.72, 8.19, 11.1], [0.95, 2.14, 4.72], [1.43, 2.2, 11.22], [7.53, 2.66, 1.2], [1.9, 6.64, 13.56], [11.97, 9.69, 7.3], [13.12, 6.13, 9.25], [12.89, 3.99, 13.0], [6.35, 7.17, 9.37], [5.67, 5.78, 1.65], [9.96, 11.33, 9.19], [3.62, 7.87, 6.41], [7.34, 5.87, 13.08], [9.68, 4.76, 10.45], [14.48, 8.78, 6.26], [2.47, 4.54, 8.04], [8.93, 14.45, 13.18], [6.02, 8.23, 13.65], [11.2, 0.66, 0.25], [0.04, 14.22, 13.21], [0.99, 4.83, 1.02], [6.42, 3.9, 7.62], [3.34, 11.15, 13.84], [8.67, 2.43, 11.78], [5.01, 0.05, 11.66], [2.78, 8.36, 2.45]]}}, "density": {"method": "The volume that VASP's r²SCAN+rVV10 gave after the learned potential's quench.", "known_error": "It was about 4% under the measured density in 32 chalcogenide glasses and films.", "g_per_cm3": 5.9}, "thermal_conductivity": {"method": "Calculated by the harmonic theory of Allen and Feldman, in r²SCAN+rVV10 without spin, by our plane-wave PAW DFT code. That relaxed the cell's atoms again at its volume, to 0.003 eV/Å, and found its force constants by perturbation theory, at 420 eV and Γ. They were interpolated to 4×4×4 wavevectors. The long-ranged forces of the Born charges are left out in this cell, where the filled and empty levels at that k-point, which may be a defect's, lie within 0.5 eV, and the levels there are smeared by 0.05 eV. A mode's diffusivity sums its couplings to the others by the heat flux, and we gave that sum's delta function a Gaussian's standard deviation of 0.29 meV, which is four spacings of the lower half of the modes. The modes have Bose–Einstein statistics, and the structure is frozen at every temperature. Anharmonicity, the long free paths of sound waves, any electrons' heat and a film's interfaces are left out.", "known_error": "It usually reads low, and it failed its check on changes. For about 35 chalcogenide glasses and films at room temperature, it gave a median of about 0.75 of the measured value, and 0.6 to 1.15 for eight in ten. Most bulk selenides read about 0.7, as did Ge₂Sb₂Te₅, the best-measured film, while one laboratory's films and two Te-rich glasses mostly read high. It followed the changes among bulk Ge–Ga–Se glasses, but among like tellurides it did worse than assuming none. Other temperatures are unchecked, and many such glasses soften or crystallise below 600 K.", "at_300_k_w_per_m_k": 0.152, "along_x_y_and_z_at_300_k_w_per_m_k": [0.148, 0.143, 0.164], "by_temperature_w_per_m_k": {"100 K": 0.142, "150 K": 0.148, "200 K": 0.15, "250 K": 0.151, "300 K": 0.152, "400 K": 0.152, "500 K": 0.153, "600 K": 0.153}}, "run_times": ["r²SCAN+rVV10 relaxation, perturbation theory and Allen–Feldman sums in our DFT code (98 atoms): 4,025 s on 16 vCPUs (AMD EPYC)."]}